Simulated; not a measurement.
{"formula": "MnGeI4", "space_group": "C2/m", "property": "orbital make-up of the electronic states", "method": {"name": "r²SCAN+U+rVV10 (U = 1.7 eV on Mn), with Löwdin's projections of the states", "program": "our DFT code", "known_error": "In our tests on eleven compounds of Cr to Ni, VASP's U, which acts on other orbitals than our DFT code's, gave the d states 1 to 9 points more of the valence edge, in one made the lowest empty state another band's, and moved the d states' centre up by up to 0.4 eV and the anion's p down by up to 0.6 in the five where those were compared, while another choice of orbitals often changes a share by 10 to 60% of itself."}, "notes": ["Our DFT code projects the states on free atoms' orbitals, made orthogonal by Löwdin's method, and our own script averages over energy, so counts and shares are approximate.", "A shell's centre is the mean energy of the middle 80% of its filled states, over all its element's atoms, and its marks are the means around their 10% and 90% points. Its count includes its share of the bonds, so a formally empty shell has one too.", "Energies are from the valence-band top, and states are counted down to −12 eV, or −17 for Ge 4s, Ge 4p and I 5p. A shell may have gaps between its marks, so its centre is a mean and needn't be a level. Weight in a distant band can pull a mark far out, and the centre too.", "The U lowers the filled states of the shell that it acts on and raises the empty ones, so these figures depend on its size.", "The shares of the highest filled and the lowest empty state are means over any states that are degenerate with them. Those within 0.3 eV can differ, since a flatter band nearby can outweigh that state.", "The rest of the states lies in shells that aren't named, such as most elements' outer s, or in no orbital, as between the atoms. Most metals' empty p shells aren't projected on, so their neighbours' counts and shares take in part of that weight.", "These states are calculated without spin–orbit coupling, which would split I 5p.", "The remaining notes are on the crystal's structure and ground state.", "In our tests on five chlorides and bromides, the gap in r²SCAN with a U was up to 1.5 eV too narrow.", "r²SCAN+U+rVV10 can choose the wrong magnetic order, or give one to a crystal that really has none."], "structure": {"cell": {"a": 15.511, "b": 4.181, "c": 7.278, "beta": 117.81}, "sites": [["Mn", "2a", 0, 0, 0], ["Ge", "2d", 0, 0.5, 0.5], ["I", "4i", 0.1251, 0, 0.799], ["I", "4i", 0.3773, 0, 0.7173]], "relaxed_in": "r²SCAN+U+rVV10 (U = 1.7 eV on Mn)", "starting_structure": "a calculated one from the Alexandria database"}, "values": {"filled_shells": {"Mn 3d": {"electrons_per_atom": 5.2, "centre_eV": -4.17, "lower_mark_eV": -4.6, "upper_mark_eV": -2.2}, "Ge 4s": {"electrons_per_atom": 2.0, "centre_eV": -6.52, "lower_mark_eV": -9.6, "upper_mark_eV": -0.4}, "Ge 4p": {"electrons_per_atom": 1.9, "centre_eV": null, "lower_mark_eV": null, "upper_mark_eV": -1.9}, "I 5p": {"electrons_per_atom": 5.3, "centre_eV": -2.2, "lower_mark_eV": -4.1, "upper_mark_eV": -0.7}}, "shares_within_0.3_eV_of_the_valence_band_top_percent": {"I 5p": 77, "Ge 4s": 20, "Mn 3d": 2, "Ge 4p": 1, "the rest": 1}, "shares_within_0.3_eV_of_the_conduction_band_bottom_percent": {"Ge 4p": 62, "I 5p": 17, "Mn 3d": 6, "the rest": 15}, "shares_of_the_highest_filled_state_percent": {"I 5p": 77, "Ge 4s": 21, "Mn 3d": 1, "the rest": 2}, "shares_of_the_lowest_empty_state_percent": {"Ge 4p": 69, "I 5p": 14, "Mn 3d": 1, "the rest": 16}}, "ground_state": {"method": "r²SCAN+U+rVV10", "program": "our DFT code", "energy_above_hull_meV_per_atom": 1, "magnetic_order": "antiferromagnetic"}, "notes_on_the_results": {"notes": ["Part of Ge 4p lies far down, among the s bands, which pull its lower mark down to −11.6 eV, and can pull its centre too, which comes out at −3.93 eV, so neither is given as a value."]}, "run_times": {"this_property": ["Our DFT code, r²SCAN+U+rVV10 single point with density of states (12 atoms, 7×7×7 k-mesh, 14×14×14 k-mesh for the density of states, spin-polarised): 5.9 min on 16 vCPUs (Intel Xeon)."]}}